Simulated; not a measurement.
{"formula": "TlFe2PdCl8", "space_group": "C2/m", "property": "altermagnetism and spin splitting", "method": {"name": "r²SCAN+U+rVV10 (U = 2.5 eV on Fe)", "program": "dft", "known_error": "Its classing of a given order agreed with a second analysis for all 137 antiferromagnets in our tests, so it is as sure as the calculated order and structure."}, "notes": ["The values leave out spin–orbit coupling.", "The remaining notes are on the crystal's structure and ground state.", "r²SCAN+U+rVV10 can choose the wrong magnetic order, or give one to a crystal that really has none."], "caution": "The crystal's structure or ground state is in some doubt; see the notes after the results.", "structure": {"cell": {"a": 12.613, "b": 6.67, "c": 8.045, "beta": 111.33}, "sites": [["Tl", "2a", 0, 0, 0], ["Fe", "4i", 0.1933, 0, 0.6635], ["Pd", "2d", 0, 0.5, 0.5], ["Cl", "4i", 0.1867, 0, 0.3874], ["Cl", "4i", 0.3693, 0, 0.8512], ["Cl", "8j", 0.0969, 0.2548, 0.7253]], "relaxed_in": "r²SCAN+U+rVV10 (U = 2.5 eV on Fe)", "starting_structure": "a calculated one from the Alexandria database"}, "values": {"is_altermagnet": false, "largest_spin_moment_within_a_sphere_μB": 3.82}, "ground_state": {"method": "r²SCAN+U+rVV10", "program": "dft", "energy_above_hull_meV_per_atom": 104, "magnetic_order": "antiferromagnetic"}, "notes_on_the_results": {"notes": ["In the calculated order, spins are parallel out to 4.78 Å, and opposed in all of the Fe–Fe pairs at 6.07 Å and in none at 6.67 Å. The real crystal's pattern can be another.", "It isn't an altermagnet, since a translation takes one spin's atoms to the other's, which makes the two spins' bands the same at every k-point. None of the orders that were searched is one.", "The remaining notes are on the crystal's structure and ground state.", "The crystal has moments on Pd, which has no U, and in our tests on such compounds the gap in r²SCAN+U+rVV10 was typically a third of HSE06's."]}}